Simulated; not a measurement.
{"formula": "MgPd4Cu3", "space_group": "P4/mmm", "property": "relaxed structure and formation energy", "method": {"name": "r²SCAN", "program": "dft", "known_error": "On alloys and other crystals with few anions or none in our tests, it missed measured formation enthalpies by 0.05 eV per atom and volumes by 1.5% on average. Its competing phases and elements may have used any of our builds. Put on one zero, their energies agreed within 0.13 meV per atom in nine of ten, but about one magnetic run in fifty ended in another state."}, "notes": ["A learned potential took the relaxation's first steps, and DFT finished it. No distortion of lower symmetry was looked for, except any that an order of spins or orbitals brings, so the crystal may be unstable against one.", "The hull is built from a list of measured and predicted phases of these elements, in the same method. Most of those were relaxed by a learned potential and then loosely by DFT, which in a few left the potential's cell as it was.", "In our tests the cohesive energies of 22 transition metals missed by 0.4 eV per atom on average, and a compound carries its elements' errors in proportion.", "The states at the Fermi level are averaged over about 0.1 eV.", "A label such as Cu1 counts that element's sites, in the structure's order.", "The formation energy is relative to hcp Mg, fcc Pd (ferromagnetic in r²SCAN, unlike the real metal; the moments lower that metal by about 10 meV per Pd atom) and fcc Cu.", "Our list of phases has no other structure of this formula, so none was compared."], "values": {"formation_energy_eV_per_atom": -0.315, "energy_above_hull_meV_per_atom": 2, "cohesive_energy_eV_per_atom": 4.04, "band_gap_eV": 0.0, "states_at_fermi_level_per_eV_per_atom": 0.22, "unenhanced_sommerfeld_coefficient_mJ_per_K2_per_mol_of_atoms": 0.51, "density_g_per_cm3": 9.71, "volume_Å3_per_atom": 13.7, "magnetic_order": "none", "dimensions_of_bonding": 3, "is_polar": false, "nearest_neighbours_Å": {"Pd–Cu": 2.59, "Mg–Pd": 2.63}, "neighbours": {"Mg": "8 Pd at 2.63 Å and 6 Cu (4 at 3.01 and 2 at 3.02 Å)", "Pd": "6 Cu (4 at 2.59 and 2 at 2.63 Å), 2 Mg at 2.63 Å and 6 Pd (1 at 2.95, 4 at 3.01 and 1 at 3.09 Å)", "Cu1": "8 Pd at 2.59 Å, 4 Cu at 3.01 Å and 2 Mg at 3.02 Å", "Cu2": "8 Pd at 2.63 Å, 4 Mg at 3.01 Å and 2 Cu at 3.02 Å", "Cu3": "8 Pd at 2.59 Å and 6 Cu (4 at 3.01 and 2 at 3.02 Å)"}, "lowest_mixture_of_other_formulas": [{"formula": "MgPd3Cu2", "space_group": "P-3m1", "share_of_atoms": 0.5, "formation_energy_eV_per_atom": -0.376, "structure_is_from": "OQMD"}, {"formula": "MgPd6Cu5", "space_group": "Cmmm", "share_of_atoms": 0.5, "formation_energy_eV_per_atom": -0.258, "structure_is_from": "OQMD"}], "energy_above_that_mixture_meV_per_atom": 2}, "structure": {"cell": {"a": 4.26, "c": 6.037}, "sites": [["Mg", "1a", 0, 0, 0], ["Pd", "4i", 0, 0.5, 0.256], ["Cu", "1b", 0, 0, 0.5], ["Cu", "1c", 0.5, 0.5, 0], ["Cu", "1d", 0.5, 0.5, 0.5]], "relaxed_in": "r²SCAN", "before_relaxation": {"source": "a calculated one from the Alexandria database", "space_group": "P4/mmm", "cell": {"a": 4.339, "c": 6.043}, "sites": [["Mg", "1a", 0, 0, 0], ["Pd", "4i", 0, 0.5, 0.2551], ["Cu", "1b", 0, 0, 0.5], ["Cu", "1c", 0.5, 0.5, 0], ["Cu", "1d", 0.5, 0.5, 0.5]]}}, "notes_on_the_results": {"notes": ["The relaxed crystal is itself among the listed phases, one from Alexandria.", "No lower state came from starting with parallel spins."]}, "run_times": {"relaxation_and_ground_state": ["The learned potential PET-MAD, first guess at the structure, which DFT may not use (8 atoms): 14 s on 4 vCPUs (AMD EPYC).", "r²SCAN single point, 5 runs (8 atoms): from 7 s (256 k-points, light settings) to 14 s (256 k-points, spin-polarised, light settings) on 4 vCPUs (AMD EPYC), summing to 52 s.", "r²SCAN relaxation (8 atoms, 360 k-points, 7 steps): 18 s on 4 vCPUs (AMD EPYC).", "r²SCAN relaxation (8 atoms, 768 k-points, 5 steps): 10 s on 16 vCPUs (AMD EPYC).", "r²SCAN single point with band energies (8 atoms, 392 k-points, bands at 193 k-points): 18 s on 4 vCPUs (AMD EPYC).", "Together these used 9.5 vCPU-minutes."]}}